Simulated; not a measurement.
{"fragment": "F", "formula": "F", "covered_by": "Zn*, 14 in the cell, or 13.8 a nm²", "face": "Ru(0001)", "about": "Part of a network of reactions for the thermal atomic layer deposition of Ru on itself. The slab was cut from the crystal at rev-vdW-DF2's lattice (a = 2.711, c = 4.276 Å), and is 6.4 Å thick, with its lowest 50% of atoms held. In rev-vdW-DF2's tests of this slab with Cl, CO and an adatom, a finer k-mesh than the energies' moved an energy of adsorption by up to 0.01 eV (0.5%), a wider cell (where the site was the same) by 0.01 eV (0.6%), and more held layers by 0.07 eV (3.3%), where the percentages are of those energies' mean size.", "method": "Plane-wave PAW DFT in our DFT code. rev-vdW-DF2 made the structures and vibrations, from starts that learned potentials proposed, and r²SCAN+rVV10, optB88-vdW and RPBE are single points on those structures. optB88-vdW is close kin to rev-vdW-DF2, so their agreement shows little. RPBE has no dispersion, so it binds large fragments too weakly, to the slab and to each other. A star marks what is adsorbed. Energies are electronic, with no zero-point energy unless they say so. PET-MAD ran with D3 dispersion. The slab is Ru64, with its lowest 32 atoms held, in a cell of 1.02 nm² by 22.5 Å, with a dipole correction. Its k-mesh is 2×2 shifted for structures and 3×3 shifted for energies, which are extrapolated from a Gaussian smearing of 0.2 eV. Each energy had a search for lower electronic states. rev-vdW-DF2's also tested for a magnet, and the other methods have spin only where it found one. In a bond or a structure the slab's atoms are marked (s) and the layer's (l), and z is from the slab's highest atom under the layer alone. Atoms count as bonded within 1.22 times the sum of their covalent radii plus 0.1 Å, and hollows of different stacking aren't told apart. Wavenumbers are with the slab held still, so by the reduced mass the stretch of a bond to one of its atoms is too low, by up to about half where that atom is much the lighter. The layer is held still too, so the stretch of a heavy atom's bond to one of its light atoms can be several times too low. The layer serves as the surface. Its atoms stay near their places in the lowest arrangement found in which all touch the slab, and none of the slab's moves by over about 1.8 Å. Each energy is taken against that layer alone. Whatever the equation names is added to the whole layer. Whether such a layer would form, or last at a process's temperature, isn't tested here.", "the_layer_alone_in_rev-vdW-DF2": {"copies_by_their_bonds": {"Zn to 3 Ru": 14}, "contacts_of_bonding_length_between_copies": {"Zn–Zn": 37}}, "known_errors": ["Against 9 binding energies of H, O and small molecules on Ru, Rh and Ir, derived from measurements, the mean absolute error was 0.33 eV (29% of the mean size) in rev-vdW-DF2, 0.49 (43%) in r²SCAN+rVV10, 0.33 (29%) in optB88-vdW and 0.29 (25%) in RPBE. In rev-vdW-DF2, all of them were too strong. RPBE's error is mostly that of NH₃ and two alkanes, which it binds too weakly or not at all. In rev-vdW-DF2, 7 differences between them of over 0.2 eV (0.61 on average) were 25% off, and 100% had the right sign. So rev-vdW-DF2 missed our pass mark (0.2 eV and 25%, with differences under 50% off and 85% right in sign). Trends between faces are barely tested. No measured case had a halogen, a precursor or a large ligand, or was on Mo or a compound.", "That check is of clean faces. Among spectators only two values were checked, water's binding among O on Ru and CO's barrier to burning among O on Rh (with 0.44 of a layer, against the measured 0.5), and the mean absolute error was 0.18 eV (20% of the mean size) in rev-vdW-DF2, 0.33 (37%) in r²SCAN+rVV10, 0.18 (21%) in optB88-vdW and 0.27 (30%) in RPBE. These are too few for a pass.", "A lower arrangement may exist. A fragment that is no step's reactant has seldom had such a start.", "Of 161 random states and tops on covered faces, a search twice as long from another seed found one lower by over 0.1 eV for 29 (18%), by 1.12 eV at most, and only a higher one for 25. It found one for 1 of the 2 that had none.", "In 14 random cases with no spin in the narrower cells, VASP's r²SCAN+rVV10 gave the saddles' heights over their two ends within 0.008 eV of this program's on average (1.0% of their mean size), and 0.04 eV at worst."], "search": "The learned potential PET-MAD relaxed 32 starts. Another learned potential relaxed the lowest again, with more starts. DFT relaxed 5 of the proposed structures.", "reaction": "F(g) → F*", "its_energy_eV": {"covered": {"rev-vdW-DF2": -4.73, "r²SCAN+rVV10": -4.61, "optB88-vdW": -4.76, "RPBE": -4.27, "range": "0.49 eV, 11% of their mean size (0.15 eV without RPBE)", "signs": "agree"}, "clean": {"rev-vdW-DF2": -4.28, "r²SCAN+rVV10": -4.22, "optB88-vdW": -4.25, "RPBE": -3.74}}, "rise_from_the_clean_face_eV": {"rev-vdW-DF2": -0.45, "r²SCAN+rVV10": -0.39, "optB88-vdW": -0.5, "RPBE": -0.53, "range": "0.14 eV, 30% of their mean size (0.11 eV without RPBE)", "signs": "agree"}, "in_rev-vdW-DF2": {"bonded": "F to 2 Zn", "bonded_on_the_clean_face": "F to 3 Ru", "bonds_to_the_slab_Å": {"F1–Zn(l)": [1.97, 2.02]}, "bader_charge_e": -0.74, "work_function_eV": {"the_layer_alone": 4.68, "with_it": 4.83}, "wavenumbers_cm-1": "102 257 319", "structure_Å": "F1 0.00 0.00 3.41; Zn(l) -1.39 0.80 2.18; Zn(l) 1.28 -0.74 2.11"}, "notes_on_the_results": {"doubts": ["F* moves an atom of the slab or the layer by 1.5 Å, so it doesn't simply lie on the face as that was cut."]}, "run_times": ["a search for a fragment's layers with the learned potential PET-MAD (82 atoms): 614 s on 16 vCPUs (AMD EPYC).", "anneals by molecular dynamics, and relaxations with a learned potential, and not DFT (78 atoms): 116 s on one shared H100.", "relaxations with a learned potential, and not DFT, 2 runs (78 to 79 atoms): 1 to 7 s each on one shared H100.", "rev-vdW-DF2 relaxation of a slab in our DFT code, 10 runs (78 to 79 atoms): 27 to 173 s each on 16 vCPUs (AMD EPYC, Intel Xeon).", "rev-vdW-DF2 single point on a slab in our DFT code, with a search for lower electronic states, 3 runs (78 to 79 atoms): 22 to 641 s each on 16 vCPUs (AMD EPYC).", "a search for a fragment's poses with the learned potential PET-MAD (79 atoms): 80 s on 16 vCPUs (AMD EPYC).", "r²SCAN+rVV10 single point on a slab in our DFT code, with a search for lower electronic states, 2 runs (78 to 79 atoms): 143 to 329 s each on 16 vCPUs (AMD EPYC, Intel Xeon).", "optB88-vdW single point on a slab in our DFT code, with a search for lower electronic states, 2 runs (78 to 79 atoms): 38 to 51 s each on 16 vCPUs (AMD EPYC, Intel Xeon).", "RPBE single point on a slab in our DFT code, with a search for lower electronic states, 2 runs (78 to 79 atoms): 28 to 52 s each on 16 vCPUs (AMD EPYC).", "rev-vdW-DF2 force constants of an adsorbate by finite differences in our DFT code (79 atoms): 257 s on 16 vCPUs (Intel Xeon)."]}